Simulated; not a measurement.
{"formula": "BaSrAuBi", "space_group": "F-43m", "property": "Bader charges", "method": {"name": "r²SCAN+rVV10, with Bader's analysis of the density", "program": "our DFT code", "known_error": "In our tests on over 100 crystals, our DFT code's and VASP's mean charges of an element differed by 0.01 e in the median, and by about 0.3 e at most, in perchlorates, where our DFT code's match a calculation with all the electrons."}, "notes": ["A Bader charge is not an oxidation state: in a salt it's usually smaller, and in an alloy it also counts how the atoms share the space.", "Our own script averages the atoms' charges, and gives any maximum of the density on a bond between two like atoms of a non-metal or metalloid to those atoms.", "The values leave out spin–orbit coupling.", "The remaining notes are on the crystal's structure and ground state.", "Without spin–orbit coupling, the gap in r²SCAN+rVV10 of a compound of Pb, Bi or Po can be far wider than the real one, as it is in PbTe and Bi₂Te₃.", "With spin–orbit coupling a gap in r²SCAN+rVV10 is usually too narrow, so it needn't be nearer the real one than the gap without."], "values": {"mean_charges_e": {"Ba": 1.25, "Sr": 1.4, "Au": -1.1, "Bi": -1.55}, "mean_basin_volumes_Å3": {"Ba": 27.6, "Sr": 21.2, "Au": 37.5, "Bi": 46.8}}, "structure": {"cell": {"a": 8.105}, "sites": [["Ba", "4a", 0, 0, 0], ["Sr", "4b", 0.5, 0.5, 0.5], ["Au", "4c", 0.25, 0.25, 0.25], ["Bi", "4d", 0.75, 0.75, 0.75]], "relaxed_in": "r²SCAN+rVV10", "starting_structure": "a calculated one from the Alexandria database"}, "ground_state": {"method": "r²SCAN+rVV10", "program": "our DFT code", "energy_above_hull_meV_per_atom": 44, "magnetic_order": "none"}, "run_times": {"this_property": ["Our DFT code, r²SCAN+rVV10 single point with Bader charges (4 atoms, 7×7×7 k-mesh): 9 s on 4 vCPUs (AMD EPYC)."]}}